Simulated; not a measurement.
{"formula": "Na3In3RhO8", "space_group": "R-3m", "property": "magnetocrystalline anisotropy and orbital moments", "method": {"name": "r²SCAN with spin–orbit coupling", "program": "dft", "known_error": "Our tests hardly cover such a crystal, and so don't give its error."}, "notes": ["These values belong to the calculated collinear order, which may well not be the real one, and another order would have others.", "With 4d and 5d ions we have set three insulators against measurements, whose sizes are uncertain by a factor of two or three. For SrRu₂O₆ and NaOsO₃ r²SCAN gave the measured easy axis, but a smaller size, by up to about five times, or fifteen with canting left out. For (NH₄)₂ReF₆, with rubidium standing in for its ammonium, it gave about twice the size that a powder's susceptibility suggests, and the other sign.", "The finest k-mesh has 320 points, with a smearing of 0.05 eV.", "The anisotropy is for 0 K, and includes the dipolar energy.", "An element's sites are numbered as they come in the structure.", "The remaining notes are on the crystal's structure and ground state.", "r²SCAN can choose the wrong magnetic order, or give one to a crystal that really has none."], "caution": "Some of these results are doubtful; see the notes after them.", "structure": {"cell": {"a": 6.409, "c": 16.249}, "sites": [["Na", "9d", 0.5, 0, 0.5], ["In", "9e", 0.5, 0, 0], ["Rh", "3a", 0, 0, 0], ["O", "6c", 0, 0, 0.2624], ["O", "18h", 0.1543, 0.8457, 0.0663]], "relaxed_in": "r²SCAN", "starting_structure": "a calculated one from the Alexandria database"}, "values": {"anisotropy_constant_MJ_per_m3": -3.01, "anisotropy_energy_meV_per_magnetic_atom": -3.6, "easy_plane_at_right_angles_to": "c", "direction_is_clear_of_the_known_error": null, "spin_magnetisation_T": 0.06}, "ground_state": {"method": "r²SCAN", "program": "dft", "energy_above_hull_meV_per_atom": 29, "magnetic_order": "ferromagnetic", "kind_of_order_is_decided_in_this_method": false}, "notes_on_the_results": {"notes": ["These values may be far off, even in sign, since it is an insulator whose Rh has 3 of one spin's d orbitals, and 2 of the other's, over 80% full.", "The anisotropy is from self-consistent runs with spin–orbit coupling, since second variation fails for it. In r²SCAN, without the coupling, the spin moments within atomic spheres are Rh 0.59, O2 0.03 μB. Without spin–orbit coupling, and on a rough k-mesh, the gap is about 0.3 eV. With the coupling, the narrowest in the self-consistent runs is 0.29 eV.", "The spins come out lying in the plane at right angles to c. Along c they cost 3.62 meV per magnetic atom more, so K = −3.01 MJ/m³.", "No orbital moments are given, since they come from second variation, which fails for this crystal.", "The anisotropy field 2|K|/M would be 125.1 T, but no field, magnetic hardness or energy product is given as a value where μ₀M is under 0.2 T.", "The remaining notes are on the crystal's structure and ground state.", "The magnetic order is undecided, since the lowest states are too close to rank with confidence.", "Without a U, the gap in r²SCAN of a compound with moments on an open d shell can be several times too narrow.", "The ground state leaves out spin–orbit coupling, which is strong on Rh, and can change or remove the moments, and with them the order and any gap."]}, "run_times": {"this_property": ["r²SCAN single point with force-theorem magnetic anisotropy, stopped by an error (15 atoms, 108 k-points, spin-polarised): 23 s on 16 vCPUs (Intel Xeon).", "r²SCAN single point (15 atoms, 108 k-points, spin-polarised): 34 s on 4 vCPUs (Intel Xeon).", "pymatgen, Ewald sums of magnetic dipoles: 1 s on 4 vCPUs (Intel Xeon).", "r²SCAN+SOC single point, 4 runs (15 atoms): from 45 s (108 k-points) to 5.1 min (320 k-points) on 16 vCPUs (Intel Xeon), summing to 8.6 min.", "Together these used 2.4 vCPU-hours."]}}